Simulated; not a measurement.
{"material": "amorphous SiO₂/largely crystalline HfO₂ with an oxide layer of Bi, at 3.6×10¹⁴ cations/cm²", "family": "thinner and thicker dipole layers between amorphous silica and largely crystalline hafnia", "design": {"dopant": "Bi", "codopant": null, "share": 50, "cations": 4}, "added_cations_1e14_per_cm2": {"Bi": 3.63}, "method": "Learned potentials made this structure. NEP89 quenched the two films, and PET-MAD relaxed them, and then, with every mass set to 25 u, melted the middle of the stack at 5000 K, held it at 3200 K for 4.5 ps, cooled it to 1400 K in 9 ps and then to 100 K, and relaxed it. r²SCAN at 500 eV (PAW, Γ point, dipole correction) then relaxed it for up to 12 steps, towards 0.12 eV/Å. Atoms tagged 0 stayed where the potentials put them, and those tagged 2 moved as one body. The undoped stacks' and crystalline oxides' values were calculated beforehand in the DFT code, with the same PAW files. A threshold shift is the vacuum step of a blank, which is the same stack with a layer of HfO₂, less this stack's. The blank's layer has as many cations as this one. What HSE06 adds to the blank is taken from a blank with eight. No cell was tested for whether bonds still join the silica to the hafnia.", "check_against_measurements": "At this dose the method failed its check. With La, Al and Y, mean shifts from the blank were 0.165 V off, where predicting no shift gives 0.166, though the three came out in the measured order. From the stack with no layer, which wasn't the check's zero, they were 0.05 V off. The measured values were interpolated or scaled from other doses, and the other elements and quantities are unchecked at this one. No measured shift was compared for Bi.", "limits": "There is no silicon channel, gate metal or fixed charge, and the layer was put at the interface by hand. The potentials have no explicit long-range electrostatics. PET-MAD's energies favour large dipoles more than r²SCAN's do, so it probably exaggerates differences between layers. The slab's free faces can set its gap. The melt's height is fixed by an assumed volume for each oxide, which the added thickness mostly repeats.", "note": "This is one small glass. Its step scatters from glass to glass by 0.6 to 1.2 V, depending on the layer, so only the mean of many is a prediction. A state's shares are as the DFT code divides it among the atoms, and another division would give other shares.", "zero_of_the_shifts": "The blank only adds HfO₂ to HfO₂, which should shift nothing, yet its vacuum step lies 0.21 ± 0.05 V from that of the stack with no layer, for an unknown cause. So the zero of these shifts is unsure by about that much, and those from the blank were mostly more negative than the measured ones.", "threshold_shift_of_all_cells_V": {"mean": -0.483, "standard_error": 0.069, "cells": 128, "mean_from_the_stack_with_no_layer": -0.269}, "r2SCAN": {"vacuum_step_hafnia_less_silica_eV": -0.429, "slab_gap_eV": 3.928, "highest_filled_state_shares": {"O": 0.95, "Si": 0.0, "Hf": 0.05, "Bi": 0.0}, "lowest_empty_state_shares": {"O": 0.46, "Si": 0.01, "Hf": 0.09, "Bi": 0.44}, "threshold_shift_V": 0.138, "largest_force_left_eV_per_angstrom": 0.11, "dopants": {"Bi": {"effective_coordination_number": 3.09, "oxygen_bond_angstrom": 2.111, "share_of_its_oxygens_on_Si": 0.31, "share_of_its_oxygens_on_Hf": 0.77}}, "Si_O_Si_bridges": 46, "oxygens_on_one_Si": 4, "O_O_bonds": 0}, "structure_from_the_learned_potentials": {"cell_angstrom": [10.5, 10.5, 28.0], "elements": "O O O O Si O O Si O Si O Si O O O O O Si Si O O Si Si Si O Si O O O Si O O O Si Si O O O Si O Si O O Si O Si O O Si O O O O O Si O O O O O O Si O Si Si O O O Si O O Si O O Hf O O O O O Hf O Hf Hf O O O Hf Hf O Hf Hf O O Hf Hf O O O O O O O O O Hf O O Hf Hf O O O O O O O Hf O O O Hf Hf Hf O Hf Hf O O O Hf O O O Hf O O O Hf O Hf O Hf O O Bi O O Bi O O O Bi Bi", "tags": "1110101011001110101010100111111101010000011100000000000110011100111100011122121222121121222221111111221212212122121121211121112222122112211121221111111111", "positions_angstrom": [[2.178, 6.207, 11.449], [8.139, 8.241, 9.903], [9.702, 2.522, 12.26], [5.884, 2.443, 5.588], [0.561, 1.937, 12.913], [0.564, 1.267, 5.503], [7.259, 1.52, 12.193], [8.22, 1.629, 8.388], [8.573, 5.816, 9.343], [3.46, 5.598, 10.578], [4.979, 0.571, 7.353], [3.121, 4.092, 7.771], [5.24, 9.915, 12.381], [0.746, 9.387, 9.985], [10.247, 7.66, 11.689], [8.508, 2.124, 5.348], [0.705, 0.37, 12.389], [9.2, 8.319, 5.965], [1.481, 8.27, 9.07], [8.0, 7.351, 5.359], [5.324, 0.674, 9.996], [5.835, 0.018, 8.606], [8.627, 7.961, 11.464], [1.862, 1.843, 8.865], [3.276, 1.653, 5.719], [4.425, 7.82, 9.115], [8.534, 1.903, 9.919], [3.099, 5.022, 9.111], [10.206, 5.123, 11.216], [0.618, 6.451, 11.011], [7.804, 3.964, 11.255], [0.794, 6.858, 9.455], [7.012, 6.582, 7.636], [8.596, 5.304, 10.879], [3.934, 6.487, 6.258], [3.015, 8.466, 9.528], [9.583, 1.3, 7.585], [5.411, 6.386, 5.563], [4.66, 1.943, 6.538], [0.157, 7.94, 5.316], [6.974, 6.236, 6.035], [2.925, 10.451, 11.133], [3.057, 2.361, 9.907], [8.32, 2.428, 11.429], [1.915, 0.639, 7.773], [9.534, 1.0, 5.981], [1.792, 3.168, 7.903], [2.84, 7.321, 5.398], [8.152, 7.243, 8.596], [7.395, 0.229, 8.2], [2.162, 9.77, 5.512], [4.149, 7.168, 7.699], [7.429, 4.682, 5.716], [3.195, 5.057, 6.483], [1.643, 8.293, 5.895], [4.325, 1.864, 12.13], [4.647, 6.697, 10.301], [9.048, 9.944, 5.714], [7.467, 2.858, 7.63], [7.98, 6.491, 11.822], [3.884, 4.337, 11.501], [4.481, 0.425, 11.377], [4.41, 3.12, 7.627], [1.981, 0.748, 6.128], [3.232, 2.851, 11.466], [0.828, 1.37, 10.005], [5.587, 8.917, 8.881], [1.854, 2.785, 12.342], [7.337, 3.072, 6.022], [9.196, 7.953, 7.568], [1.437, 8.235, 7.492], [1.315, 0.083, 10.905], [5.619, 3.218, 17.059], [0.399, 8.65, 19.009], [2.282, 0.486, 22.256], [0.53, 6.885, 22.68], [7.621, 3.212, 18.754], [2.285, 9.733, 20.672], [7.478, 0.478, 18.668], [5.783, 9.74, 20.668], [9.281, 0.488, 22.254], [5.782, 7.213, 20.869], [9.306, 9.977, 18.442], [5.782, 0.49, 22.253], [5.66, 6.074, 17.447], [1.008, 9.254, 16.058], [5.782, 1.963, 20.863], [7.372, 1.893, 17.09], [7.533, 8.327, 21.152], [7.533, 4.445, 22.625], [5.782, 5.74, 22.257], [0.534, 3.073, 21.154], [4.033, 4.444, 22.629], [9.1, 8.408, 17.076], [7.469, 7.186, 17.573], [0.63, 1.707, 16.57], [3.615, 7.319, 15.131], [3.141, 5.448, 17.037], [0.812, 0.522, 18.236], [0.408, 2.047, 14.507], [0.532, 4.443, 22.626], [9.283, 7.208, 20.86], [9.201, 0.851, 16.857], [7.535, 6.887, 22.679], [7.503, 8.534, 19.075], [7.533, 3.077, 21.152], [2.282, 7.206, 20.866], [0.448, 5.804, 18.275], [4.031, 8.325, 21.156], [9.34, 4.587, 18.48], [7.533, 9.695, 22.627], [0.531, 9.692, 22.623], [9.945, 3.436, 16.779], [2.282, 1.956, 20.865], [3.912, 0.633, 18.754], [4.211, 8.476, 19.055], [4.03, 6.886, 22.684], [5.927, 4.484, 18.571], [9.283, 1.959, 20.865], [2.642, 1.143, 15.909], [4.014, 3.552, 19.004], [2.078, 4.499, 18.55], [4.032, 3.076, 21.154], [4.14, 7.428, 17.104], [3.653, 9.458, 16.812], [2.293, 9.608, 18.509], [2.282, 5.736, 22.258], [5.782, 4.491, 20.671], [4.032, 1.636, 22.68], [4.034, 9.694, 22.629], [3.984, 1.974, 17.314], [7.531, 1.637, 22.678], [9.28, 9.736, 20.669], [7.712, 2.762, 15.301], [5.724, 9.897, 18.437], [9.283, 4.486, 20.668], [0.532, 1.634, 22.684], [0.446, 3.379, 19.121], [0.426, 7.465, 16.956], [2.244, 7.656, 17.797], [9.282, 5.739, 22.252], [5.713, 0.767, 16.818], [0.533, 8.322, 21.151], [2.284, 4.485, 20.673], [8.205, 9.152, 12.42], [6.965, 10.437, 13.455], [2.139, 3.016, 17.226], [6.024, 8.486, 16.954], [9.096, 4.249, 15.026], [7.654, 5.739, 18.987], [0.793, 6.282, 15.37], [8.622, 5.67, 16.64], [2.708, 9.7, 14.969], [2.642, 5.478, 14.981]]}, "structure_after_r2SCAN": {"cell_angstrom": [10.5, 10.5, 28.0], "elements": "O O O O Si O O Si O Si O Si O O O O O Si Si O O Si Si Si O Si O O O Si O O O Si Si O O O Si O Si O O Si O Si O O Si O O O O O Si O O O O O O Si O Si Si O O O Si O O Si O O Hf O O O O O Hf O Hf Hf O O O Hf Hf O Hf Hf O O Hf Hf O O O O O O O O O Hf O O Hf Hf O O O O O O O Hf O O O Hf Hf Hf O Hf Hf O O O Hf O O O Hf O O O Hf O Hf O Hf O O Bi O O Bi O O O Bi Bi", "tags": "1110101011001110101010100111111101010000011100000000000110011100111100011122121222121121222221111111221212212122121121211121112222122112211121221111111111", "positions_angstrom": [[2.182, 6.192, 11.439], [8.145, 8.241, 9.898], [9.696, 2.472, 12.183], [5.884, 2.443, 5.588], [0.576, 1.913, 12.802], [0.564, 1.267, 5.503], [7.215, 1.494, 12.096], [8.22, 1.629, 8.388], [8.569, 5.813, 9.34], [3.47, 5.596, 10.571], [4.979, 0.571, 7.353], [3.121, 4.092, 7.771], [5.234, 9.924, 12.403], [0.747, 9.372, 9.959], [10.263, 7.652, 11.688], [8.508, 2.124, 5.348], [0.742, 0.338, 12.35], [9.2, 8.319, 5.965], [1.479, 8.238, 9.068], [8.0, 7.351, 5.359], [5.332, 0.68, 9.991], [5.835, 0.018, 8.606], [8.637, 7.974, 11.469], [1.862, 1.843, 8.865], [3.276, 1.653, 5.719], [4.43, 7.809, 9.12], [8.557, 1.935, 9.891], [3.095, 5.022, 9.107], [10.203, 5.111, 11.212], [0.617, 6.435, 11.01], [7.797, 3.969, 11.259], [0.785, 6.831, 9.448], [7.012, 6.582, 7.636], [8.592, 5.309, 10.881], [3.934, 6.487, 6.258], [3.008, 8.415, 9.541], [9.583, 1.3, 7.585], [5.411, 6.386, 5.563], [4.66, 1.943, 6.538], [0.157, 7.94, 5.316], [6.974, 6.236, 6.035], [2.95, 10.437, 11.079], [3.077, 2.351, 9.874], [8.287, 2.424, 11.395], [1.915, 0.639, 7.773], [9.534, 1.0, 5.981], [1.792, 3.168, 7.903], [2.84, 7.321, 5.398], [8.152, 7.243, 8.596], [7.395, 0.229, 8.2], [2.162, 9.77, 5.512], [4.149, 7.168, 7.699], [7.429, 4.682, 5.716], [3.195, 5.057, 6.483], [1.643, 8.293, 5.895], [4.312, 1.86, 12.118], [4.668, 6.681, 10.293], [9.048, 9.944, 5.714], [7.467, 2.858, 7.63], [7.988, 6.501, 11.815], [3.904, 4.331, 11.482], [4.501, 0.417, 11.378], [4.41, 3.12, 7.627], [1.981, 0.748, 6.128], [3.25, 2.847, 11.422], [0.832, 1.359, 9.995], [5.575, 8.919, 8.874], [1.844, 2.801, 12.245], [7.337, 3.072, 6.022], [9.196, 7.953, 7.568], [1.437, 8.235, 7.492], [1.343, 0.059, 10.865], [5.699, 2.908, 16.7], [0.454, 8.295, 18.638], [2.338, 0.145, 21.892], [0.586, 6.543, 22.316], [7.663, 2.905, 18.432], [2.342, 9.391, 20.308], [7.512, 0.158, 18.312], [5.839, 9.399, 20.304], [9.337, 0.146, 21.89], [5.839, 6.872, 20.505], [9.355, 9.627, 18.107], [5.838, 0.148, 21.888], [5.731, 5.75, 17.068], [1.032, 8.891, 15.743], [5.838, 1.622, 20.498], [7.447, 1.588, 16.789], [7.59, 7.985, 20.788], [7.589, 4.103, 22.261], [5.838, 5.398, 21.893], [0.59, 2.731, 20.79], [4.09, 4.102, 22.264], [9.147, 8.097, 16.737], [7.518, 6.87, 17.224], [0.676, 1.467, 16.407], [3.654, 6.957, 14.745], [3.248, 5.119, 16.714], [0.88, 0.185, 17.957], [0.429, 2.077, 14.382], [0.589, 4.101, 22.261], [9.339, 6.867, 20.495], [9.274, 0.532, 16.56], [7.592, 6.545, 22.315], [7.561, 8.22, 18.716], [7.589, 2.735, 20.787], [2.339, 6.864, 20.502], [0.519, 5.478, 17.971], [4.087, 7.983, 20.792], [9.383, 4.306, 18.169], [7.589, 9.353, 22.263], [0.587, 9.35, 22.258], [9.851, 3.113, 16.533], [2.339, 1.614, 20.5], [3.964, 0.301, 18.369], [4.262, 8.14, 18.677], [4.086, 6.544, 22.32], [5.972, 4.172, 18.215], [9.34, 1.617, 20.5], [2.612, 0.798, 15.614], [4.076, 3.19, 18.637], [2.142, 4.205, 18.212], [4.088, 2.734, 20.79], [4.196, 7.094, 16.71], [3.71, 9.122, 16.422], [2.347, 9.249, 18.139], [2.338, 5.394, 21.893], [5.838, 4.15, 20.306], [4.088, 1.294, 22.316], [4.09, 9.352, 22.265], [4.042, 1.664, 16.962], [7.588, 1.296, 22.313], [9.336, 9.394, 20.305], [7.779, 2.339, 14.925], [5.766, 9.573, 18.07], [9.34, 4.144, 20.304], [0.588, 1.292, 22.319], [0.526, 3.017, 18.728], [0.45, 7.105, 16.604], [2.294, 7.308, 17.411], [9.338, 5.397, 21.887], [5.771, 0.462, 16.447], [0.59, 7.98, 20.787], [2.341, 4.143, 20.308], [8.223, 9.173, 12.408], [6.992, 10.484, 13.474], [2.225, 2.778, 16.833], [6.079, 8.174, 16.588], [9.146, 3.911, 14.722], [7.681, 5.432, 18.651], [0.843, 5.859, 15.05], [8.754, 5.425, 16.333], [2.7, 9.369, 14.628], [2.712, 5.092, 14.654]]}, "run_times": ["melt and quench of 2 cells with the learned potential PET-MAD, 64 runs (154 atoms): 1,754 to 5,091 s each on 4 vCPUs (AMD EPYC, Intel Xeon).", "r²SCAN relaxation, 128 runs (154 atoms): 95 to 1,143 s each on 16 vCPUs (AMD EPYC, Intel Xeon).", "HSE06 single point, 4 runs (154 atoms): 344 to 1,081 s each on 16 vCPUs (AMD EPYC, Intel Xeon)."]}